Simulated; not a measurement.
{"formula": "DyGaO3", "space_group": "Pnma", "property": "lattice thermal conductivity", "of": {"temperature_K": 600}, "method": {"name": "the phonons' Boltzmann equation with three-phonon, four-phonon and isotope scattering, and wave-like tunnelling between branches, on forces from r²SCAN", "program": "Our DFT code, phono3py 4.13 and FourPhonon 1.3, with our own scripts for the force constants", "known_error": "In our test of r²SCAN near 300 K on 7 crystals with such strongly damped phonons, it was typically a factor of 1.4 from the measured value, and mostly too low."}, "notes": ["The crystal is taken as perfectly ordered, and any mixing of its elements on one kind of site, as in a solid solution, would usually lower the conductivity, and greatly if their masses differ widely.", "The conductivity is a mean over directions, for the perfect lattice as it is at 0 K, whether or not that survives to this temperature.", "The force constants were fitted to the forces in 70 randomly displaced supercells, with Born charges found by perturbation theory in our DFT code with r²SCAN.", "The strongest bonds set the cubic forces' share, which says little of a loosely held atom.", "The carriers' medians are weighted by the heat that each mode carries, and that of the free path needn't be the product of the other two. These medians follow whichever modes still carry the heat, so more scattering can raise them.", "Branches are counted from the lowest at each wavevector.", "The phonons' mesh has 315 wavevectors, and a listed mode's share of the heat is that of all its equivalent wavevectors together. The modes nearest Γ also stand for the longer waves that the mesh misses, so their shares, and those of the lowest frequencies, depend on the mesh.", "Tunnelling between branches is in the conductivity, and is left out of the shares of the heat and of the medians.", "The 4f levels of Dy, which scatter phonons and hold heat in a real crystal, are left out.", "Wavevectors q are in the reciprocal axes of the conventional cell.", "Our tests of these vibrations against measurement had no crystal with a partly filled 4f shell in the core.", "The remaining notes are on the crystal's structure and ground state.", "Dy is calculated as trivalent, with its 4f electrons held in the core, so their moment and levels are left out. Its PAW file is pslibrary's, regenerated with an added f projector that was set by agreement with VASP.", "The gap in r²SCAN is usually too narrow, but the 4f levels that are left out, above all Pr's and Tb's, can really lie inside a wide gap, and make the real one narrower still."], "caution": "Some of these results are doubtful; see the notes after them.", "structure": {"cell": {"a": 5.532, "b": 7.537, "c": 5.244}, "sites": [["Dy", "4c", 0.0678, 0.25, 0.4814], ["Ga", "4a", 0, 0, 0], ["O", "4c", 0.4657, 0.25, 0.6061], ["O", "8d", 0.1969, 0.5545, 0.6953]], "relaxed_in": "r²SCAN", "starting_structure": "a calculated one from the Materials Project"}, "values": {"conductivity_W_per_m_K": 3.6, "conductivity_by_axis_W_per_m_K": {"a": 3.4, "b": 3.7, "c": 3.7}, "isotopically_pure_conductivity_W_per_m_K": 3.6, "conductivity_in_100_nm_grains_W_per_m_K": 2.9, "conductivity_by_axis_within_one_100_nm_grain_W_per_m_K": {"a": 2.8, "b": 3.1, "c": 2.9}, "frequency_below_which_heat_is_carried_in_100_nm_grains_cm-1": {"50%": 74, "90%": 342}, "percent_of_heat_by_the_lowest_three_branches_in_100_nm_grains": 61, "lattice_thermal_diffusivity_mm2_per_s": 1.0, "isochoric_heat_capacity_MJ_per_m3_K": 3.54, "heat_carriers": {"median_free_path_nm": 23, "median_speed_km_per_s": 2.9, "median_lifetime_ps": 6.1, "percent_of_heat_capacity_that_carries_half_the_heat": 0.46}, "frequency_below_which_heat_is_carried_cm-1": {"50%": 66, "90%": 259}, "percent_of_heat_by_frequency_cm-1": {"0 to 50": 33, "50 to 100": 41, "100 to 150": 7, "150 to 200": 4, "200 to 250": 5, "250 to 300": 2, "300 to 350": 1, "350 to 400": 1, "400 to 450": 2, "over 450": 4}, "percent_of_heat_by_branch": {"1": 19, "2": 25, "3": 27, "4": 2, "5": 1, "6": 1, "7 to 60": 25}, "modes_that_carry_the_most_heat": [{"branch": 3, "at": "q = (0, 0, 1/9)", "equivalent_wavevectors": 2, "frequency_cm-1": 43, "speed_km_per_s": 5.9, "lifetime_ps": 30, "percent_of_heat": 6.6}, {"branch": 3, "at": "q = (0, 1/5, 1/9)", "equivalent_wavevectors": 4, "frequency_cm-1": 67, "speed_km_per_s": 5.4, "lifetime_ps": 9.1, "percent_of_heat": 3.5}, {"branch": 3, "at": "q = (1/7, 0, 0)", "equivalent_wavevectors": 2, "frequency_cm-1": 51, "speed_km_per_s": 5.5, "lifetime_ps": 14, "percent_of_heat": 3.5}, {"branch": 3, "at": "q = (1/7, 1/5, 1/9)", "equivalent_wavevectors": 8, "frequency_cm-1": 85, "speed_km_per_s": 4.8, "lifetime_ps": 5.1, "percent_of_heat": 2.9}, {"branch": 3, "at": "q = (1/7, 1/5, 0)", "equivalent_wavevectors": 4, "frequency_cm-1": 77, "speed_km_per_s": 5.5, "lifetime_ps": 6.9, "percent_of_heat": 2.8}, {"branch": 3, "at": "q = (0, 1/5, 0)", "equivalent_wavevectors": 2, "frequency_cm-1": 51, "speed_km_per_s": 5.4, "lifetime_ps": 11, "percent_of_heat": 2.8}, {"branch": 2, "at": "q = (1/7, 0, 1/9)", "equivalent_wavevectors": 4, "frequency_cm-1": 41, "speed_km_per_s": 3.5, "lifetime_ps": 16, "percent_of_heat": 2.5}, {"branch": 2, "at": "q = (1/7, 1/5, 1/9)", "equivalent_wavevectors": 8, "frequency_cm-1": 46, "speed_km_per_s": 3.0, "lifetime_ps": 12, "percent_of_heat": 2.5}], "heat_capacity_weighted_anharmonic_linewidth_percent_of_frequency": 5.0, "cubic_forces_at_classical_thermal_displacements_percent_of_harmonic": 20, "four_phonon_percent_of_heat_carrying_phonons_scattering": 12, "tunnelling_percent_of_conductivity": 20}, "ground_state": {"method": "r²SCAN", "program": "our DFT code", "energy_above_hull_meV_per_atom": 25, "magnetic_order_without_4f_moments": "none"}, "notes_on_the_results": {"notes": ["The conductivity would be 11% higher without four-phonon scattering, and unchanged in the relaxation-time approximation.", "Our own correction for the longest sound waves, which phono3py's mesh samples poorly, gives 14% of the conductivity.", "The grains' walls are taken to scatter every phonon. The conductivity in grains includes 0.72 W/(m K) of tunnelling, which was calculated again with the walls' scattering added to the modes' widths. The values by axis within one grain include tunnelling.", "Tunnelling isn't calculated again for the mean values without four-phonon scattering and with one isotope of each element, but is held at 0.72 W/(m K).", "By the fitted force constants, the lowest optical mode at Γ is 89 cm⁻¹, moving the atoms mostly along b, with 83% of its kinetic energy on Dy; and the lowest mode of the waves that double the cell, at q = (0, 1/2, 0), is 71 cm⁻¹, moving the atoms mostly along c, with 68% of its kinetic energy on Dy, 20% on Ga and 13% on O. A mode can be low because its atoms are heavy, so these shares needn't show which atom is held most loosely.", "At 600 K its phonons are strongly damped. Heat then also shifts their frequencies, which is left out, and can change the value by a third or more.", "A separate calculation of its harmonic spectrum, by frozen waves, found no imaginary mode at its own wavevectors."]}, "run_times": {"this_property": ["Drawing of randomly displaced supercells: 2 s on 4 vCPUs (AMD EPYC).", "Our DFT code, r²SCAN single point, 68 runs: from 5 s (80 atoms, 4 k-points) to 22 s (100 atoms, 6 k-points) on 16 vCPUs, summing to 15 min.", "Our DFT code, r²SCAN single point, 6 runs (60 atoms, 6 k-points): 22 to 28 s each on 4 vCPUs (AMD EPYC), summing to 2.5 min.", "Our DFT code, r²SCAN DFPT permittivity and Born charges with their ground state (20 atoms, 54 k-points, 96-point k-mesh for the field's response in a reduced basis): 2.0 min on 16 vCPUs (AMD EPYC).", "phono3py and FourPhonon, phonon Boltzmann transport with three-phonon scattering and randomly sampled four-phonon processes, after a fit of force constants to given forces (20 atoms, 315 three-phonon q-points): 6.1 min on 16 vCPUs (AMD EPYC).", "Together these used 6.3 vCPU-hours."]}}